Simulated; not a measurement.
{"material": "amorphous Ho₂Mg₂O₅ on monolayer MoSe₂", "family": "amorphous insulators on monolayer channels", "design": {"channel": "MoSe2", "host": "Mg", "guest": "Ho", "share": 0.5, "nitrogen": 0}, "what": "one periodic stack of amorphous Ho₂Mg₂O₅ and monolayer MoSe₂, with two interfaces", "formula": "Ho30Mg30Mo12H8O79Se24", "method": "A stack is periodic, with one perfect trigonal prismatic sheet of 12 formula units between the two faces of a film of the insulator. The film was melted and quenched alone by the learned potential PET-MAD, with every mass set to 25 u, and four hydrogens on each face, which extra anions balance (two H₂O in an oxide). Restraints kept it within 21 Å, the anions apart, and each hydrogen on an anion near its face. That potential, with D3's dispersion, laid the sheet on the film and set the stack's height. Then r²SCAN+rVV10 relaxed its atoms for up to about eight steps at Γ, and r²SCAN at one other k-point lined up the sheet and the film's middle by the potentials at their atoms. The insulator's edges are medians over 6 cells of the glass alone, which PET-MAD quenched and r²SCAN relaxed. They are from PBE0 with 1/ε∞ of exact exchange, in one snapshot of PET-MAD's zero-point and 300 K vibrations. The sheet is cut from the 2H crystal, as r²SCAN+rVV10 relaxes that. Its edges are the free sheet's in HSE06, each moved as spin–orbit coupling moves r²SCAN's. The code is our DFT code, but for the crystal, the spin–orbit shifts and the glass's ε∞, which are VASP's.", "check_against_measurements": {"summary": "This method failed its check, against 20 barriers for holes by photoemission on MoS₂ and WS₂ of one or more layers. A change of insulator was 1.31 eV off (root mean square), where 0.5 was allowed and predicting no change gives 1.28. The values were 1.0 eV off, and the worst, one each of TiO₂ and ZnO, 2.5 eV. Three changes of channel on silica were 0.95 eV off, against 0.57. Six conduction edges by internal photoemission were from 0.4 eV too low to 1.4 eV too high. These figures are from before hydrogen was tethered to the anions in the melt. The channel's gap, which the barrier for electrons subtracts, is unchecked, as are the density, the permittivity and the bonds.", "properties": {}}, "known_limit": "Where our DFT code holds a lanthanide's 4f shell in the core, it uses pslibrary's PAW files with an added f projector. That projector was set by agreement with VASP, so a repeat in VASP isn't wholly independent.", "caveats": ["The barriers rest on the dipoles of the film's faces, which the potential and the assumed amount of hydrogen set, and the standard errors leave that out. The potential feels no long-range field, and nothing keeps a film unpolarised. So a stack's barriers are for the film's middle, between faces whose own can differ by 2 eV. An insulator that is grown on a sheet may meet it quite differently, and its screening of the sheet's gap isn't included.", "A stack has a gap if r²SCAN gives it over 0.3 eV at its one k-point. The others are averaged in, and the mean is unsound if they are the majority.", "The learned potential treated Ho as Y. DFT has Ho with its 4f shell in the core, so the edges leave out any 4f levels.", "By our own rule, a cell is partly crystallised if its cations' strongest Bragg peak is over half a perfect crystal's. Glassy ones have 0.15 to 0.4 of it, and some lie between.", "The hybrid's gaps of these glasses can miss those of real films by about 2 eV either way. Silica's is 9.9 eV against a measured 8.9 (Afanas'ev and Stesmans, 2000).", "The quick quench leaves defects in some films, such as molecules of water, or silicon with under four anions."], "this_stack": {"electron_barrier_ev": 3.136, "hole_barrier_ev": 0.798, "r2scan_gap_at_one_k_point_ev": 0.934}, "mean_of_all_stacks": {"electron_barrier_ev": 3.032, "hole_barrier_ev": 0.902, "percent_with_a_gap": 100.0}, "partly_crystallised": false, "strongest_bragg_peak_of_the_cations": 0.453, "closest_pair_across_without_hydrogen": {"atoms": "Se–O", "angstrom": 3.06}, "hydrogens_on_no_anion": 0, "oxygens_with_two_or_more_hydrogens": 0, "quench_ps": 15.6, "structure_from_learned_potential": {"lattice_angstrom": [[11.46, 0.0, 0.0], [-5.73, 9.924, 0.0], [0.0, 0.0, 24.991]], "sites_fractional": [["Mo", 0.1851, 0.657, 0.0671], ["Se", 0.8519, 0.3235, 0.001], ["Se", 0.8516, 0.3214, 0.1335], ["Mo", 0.3508, 0.989, 0.0663], ["Se", 0.0177, 0.6556, 0.0013], ["Se", 0.0185, 0.6576, 0.1331], ["Mo", 0.1824, 0.1536, 0.066], ["Se", 0.8497, 0.821, 0.0009], ["Se", 0.8522, 0.8244, 0.1339], ["Mo", 0.3503, 0.4908, 0.0672], ["Se", 0.0162, 0.1562, 0.0005], ["Se", 0.0171, 0.1544, 0.1324], ["Mo", 0.5181, 0.8243, 0.0666], ["Se", 0.1847, 0.4903, 0.0007], ["Se", 0.1842, 0.49, 0.1339], ["Mo", 0.5191, 0.3224, 0.0671], ["Se", 0.1841, 0.9882, 0.9998], ["Se", 0.185, 0.9899, 0.1325], ["Mo", 0.6861, 0.6566, 0.0682], ["Se", 0.3522, 0.3235, 0.0013], ["Se", 0.3489, 0.3213, 0.1311], ["Mo", 0.8502, 0.9882, 0.0666], ["Se", 0.5201, 0.6563, 0.0026], ["Se", 0.5177, 0.6584, 0.1329], ["Mo", 0.685, 0.1553, 0.067], ["Se", 0.3511, 0.8222, 1.0], ["Se", 0.3515, 0.8237, 0.1327], ["Mo", 0.8522, 0.4897, 0.0677], ["Se", 0.5189, 0.1566, 0.0004], ["Se", 0.5181, 0.1554, 0.1325], ["Mo", 0.018, 0.8235, 0.067], ["Se", 0.6857, 0.49, 0.0014], ["Se", 0.6852, 0.4881, 0.1337], ["Mo", 0.0186, 0.3231, 0.0672], ["Se", 0.6843, 0.9895, 0.0], ["Se", 0.6846, 0.989, 0.1329], ["Mg", 0.9902, 0.8533, 0.3294], ["O", 0.2118, 0.0683, 0.7963], ["Mg", 0.5541, 0.897, 0.7081], ["O", 0.0077, 0.5372, 0.7535], ["O", 0.7151, 0.0711, 0.4262], ["Ho", 0.5937, 0.2586, 0.2695], ["O", 0.3392, 0.8043, 0.7043], ["O", 0.4974, 0.6324, 0.5221], ["Ho", 0.4652, 0.8157, 0.8271], ["Ho", 0.4794, 0.9979, 0.4268], ["Mg", 0.2928, 0.1162, 0.5427], ["Ho", 0.7768, 0.9345, 0.3898], ["Ho", 0.4183, 0.4942, 0.5913], ["O", 0.3805, 0.8222, 0.5725], ["Mg", 0.8248, 0.2404, 0.364], ["O", 0.112, 0.6136, 0.481], ["O", 0.0558, 0.9865, 0.2656], ["Mg", 0.903, 0.0198, 0.7413], ["Ho", 0.7054, 0.7541, 0.6492], ["O", 0.6252, 0.5148, 0.6003], ["Ho", 0.8787, 0.5483, 0.3321], ["O", 0.1072, 0.8269, 0.7338], ["O", 0.2456, 0.3272, 0.7816], ["O", 0.8156, 0.0873, 0.3174], ["Mg", 0.0785, 0.4506, 0.4292], ["Ho", 0.1053, 0.4575, 0.3014], ["O", 0.554, 0.0333, 0.7671], ["O", 0.8273, 0.6999, 0.3043], ["O", 0.1248, 0.0747, 0.4932], ["O", 0.5144, 0.5054, 0.8002], ["O", 0.9474, 0.1348, 0.8098], ["Mg", 0.2443, 0.7989, 0.311], ["O", 0.7715, 0.8916, 0.5791], ["O", 0.1775, 0.471, 0.6886], ["O", 0.7001, 0.3266, 0.8086], ["Mg", 0.5945, 0.6122, 0.4609], ["O", 0.2077, 0.3277, 0.8847], ["O", 0.3636, 0.3135, 0.5388], ["Mg", 0.0328, 0.4562, 0.5536], ["O", 0.5053, 0.5042, 0.237], ["Ho", 0.1852, 0.79, 0.5405], ["Mg", 0.1217, 0.9095, 0.6599], ["Ho", 0.3889, 0.5369, 0.7285], ["Mg", 0.3018, 0.6907, 0.6373], ["O", 0.7225, 0.8077, 0.459], ["O", 0.9563, 0.7311, 0.5314], ["Ho", 0.2894, 0.3268, 0.2508], ["Mg", 0.5737, 0.3781, 0.7828], ["O", 0.27, 0.0723, 0.6879], ["O", 0.3663, 0.2308, 0.414], ["O", 0.6535, 0.4319, 0.3249], ["O", 0.9969, 0.3228, 0.4908], ["O", 0.6117, 0.0583, 0.6573], ["Mg", 0.8598, 0.2114, 0.2523], ["Mg", 0.6682, 0.6939, 0.7835], ["O", 0.7532, 0.9372, 0.69], ["Mg", 0.1982, 0.6804, 0.7599], ["O", 0.4392, 0.6532, 0.8819], ["O", 0.0191, 0.9891, 0.8825], ["O", 0.5094, 0.5451, 0.3896], ["Ho", 0.6144, 0.6096, 0.3108], ["O", 0.9544, 0.3069, 0.6104], ["O", 0.3942, 0.2109, 0.2485], ["Ho", 0.5834, 0.9784, 0.2992], ["O", 0.5416, 0.7549, 0.7611], ["Ho", 0.5914, 0.3544, 0.54], ["O", 0.4728, 0.6651, 0.6493], ["O", 0.4415, 0.7956, 0.4568], ["O", 0.336, 0.3496, 0.6634], ["O", 0.2631, 0.9187, 0.459], ["O", 0.549, 0.2924, 0.7087], ["Mg", 0.651, 0.1936, 0.7132], ["O", 0.0629, 0.2767, 0.2537], ["Ho", 0.7786, 0.2275, 0.4914], ["O", 0.2195, 0.2016, 0.3236], ["O", 0.8748, 0.366, 0.2959], ["Mg", 0.1582, 0.7472, 0.4157], ["Mg", 0.0221, 0.1389, 0.3177], ["Mg", 0.253, 0.0555, 0.2864], ["O", 0.8361, 0.3943, 0.4109], ["Mg", 0.2192, 0.1857, 0.7302], ["O", 0.2661, 0.8319, 0.8171], ["Ho", 0.8127, 0.0906, 0.6237], ["Ho", 0.6115, 0.8529, 0.5189], ["Ho", 0.0728, 0.8587, 0.8236], ["O", 0.3675, 0.9423, 0.2602], ["O", 0.8607, 0.8572, 0.7876], ["O", 0.6669, 0.1321, 0.2376], ["O", 0.0492, 0.1724, 0.7054], ["Ho", 0.1471, 0.2727, 0.5196], ["O", 0.0497, 0.3167, 0.3692], ["Ho", 0.4005, 0.6785, 0.3813], ["O", 0.8328, 0.5127, 0.6639], ["O", 0.1746, 0.9506, 0.5832], ["Ho", 0.07, 0.3492, 0.7696], ["O", 0.1795, 0.6253, 0.365], ["O", 0.9708, 0.6974, 0.3969], ["Mg", 0.9001, 0.6214, 0.5983], ["O", 0.6858, 0.6138, 0.7158], ["O", 0.3175, 0.4914, 0.31], ["Ho", 0.752, 0.1613, 0.814], ["O", 0.6612, 0.488, 0.4671], ["Mg", 0.3483, 0.4779, 0.8409], ["Ho", 0.181, 0.0376, 0.414], ["O", 0.6763, 0.0642, 0.5494], ["Mg", 0.4067, 0.2211, 0.6516], ["O", 0.1849, 0.9149, 0.3444], ["O", 0.9478, 0.3613, 0.8472], ["O", 0.2667, 0.4894, 0.442], ["Mg", 0.5081, 0.021, 0.5927], ["Mg", 0.1416, 0.1702, 0.8374], ["Ho", 0.9768, 0.93, 0.5561], ["O", 0.2728, 0.572, 0.7927], ["O", 0.9836, 0.9921, 0.3747], ["Ho", 0.2964, 0.3662, 0.3836], ["O", 0.8441, 0.2531, 0.7296], ["Mg", 0.1281, 0.2942, 0.6447], ["Ho", 0.9713, 0.4422, 0.6728], ["O", 0.5833, 0.1538, 0.3479], ["O", 0.8213, 0.4238, 0.5385], ["O", 0.9022, 0.6536, 0.8179], ["O", 0.0828, 0.6483, 0.2727], ["O", 0.0858, 0.6213, 0.6052], ["Ho", 0.8831, 0.5756, 0.47], ["O", 0.6055, 0.7991, 0.3333], ["Mg", 0.3197, 0.6157, 0.5024], ["Ho", 0.5838, 0.3276, 0.4042], ["Ho", 0.9027, 0.6689, 0.7288], ["O", 0.2237, 0.4754, 0.5625], ["O", 0.5725, 0.1998, 0.4731], ["O", 0.9239, 0.7911, 0.6422], ["O", 0.6759, 0.9624, 0.8545], ["Mg", 0.6489, 0.4613, 0.6711], ["Mg", 0.8848, 0.4783, 0.8179], ["O", 0.0477, 0.1408, 0.5874], ["Mg", 0.846, 0.9616, 0.8487], ["Ho", 0.3359, 0.9816, 0.7496], ["O", 0.4114, 0.8673, 0.3551], ["O", 0.4624, 0.1654, 0.5857], ["H", 0.368, 0.9445, 0.2217], ["H", 0.0096, 0.9478, 0.2326], ["H", 0.5565, 0.4978, 0.2078], ["H", 0.0611, 0.6584, 0.2363], ["H", 0.4997, 0.6704, 0.9112], ["H", 0.0013, 0.3587, 0.8764], ["H", 0.1981, 0.3304, 0.9226], ["H", 0.0347, 0.9939, 0.9204]]}, "structure_after_r2scan": {"lattice_angstrom": [[11.46, 0.0, 0.0], [-5.73, 9.924, 0.0], [0.0, 0.0, 24.991]], "sites_fractional": [["Mo", 0.2052, 0.6545, 0.0671], ["Se", 0.872, 0.3212, 0.0012], ["Se", 0.8719, 0.3192, 0.1343], ["Mo", 0.3715, 0.988, 0.0667], ["Se", 0.0372, 0.6531, 0.0009], ["Se", 0.0391, 0.6551, 0.1337], ["Mo", 0.2039, 0.1528, 0.0664], ["Se", 0.8701, 0.819, 0.001], ["Se", 0.8719, 0.8214, 0.1341], ["Mo", 0.3716, 0.489, 0.0667], ["Se", 0.0368, 0.1543, 0.0008], ["Se", 0.0379, 0.1529, 0.1335], ["Mo", 0.5394, 0.8225, 0.0662], ["Se", 0.2047, 0.4888, 0.0005], ["Se", 0.2058, 0.4883, 0.1342], ["Mo", 0.5381, 0.3202, 0.0674], ["Se", 0.2045, 0.9865, 1.0], ["Se", 0.2051, 0.9878, 0.1336], ["Mo", 0.7051, 0.6535, 0.0681], ["Se", 0.3727, 0.3212, 0.0005], ["Se", 0.3686, 0.3201, 0.1323], ["Mo", 0.8704, 0.9867, 0.067], ["Se", 0.5407, 0.6546, 0.0011], ["Se", 0.538, 0.657, 0.1331], ["Mo", 0.7047, 0.1537, 0.0674], ["Se", 0.3715, 0.821, 0.9999], ["Se", 0.3727, 0.8213, 0.133], ["Mo", 0.8715, 0.4869, 0.068], ["Se", 0.5389, 0.1548, 0.0004], ["Se", 0.5378, 0.1536, 0.1337], ["Mo", 0.0383, 0.8209, 0.0672], ["Se", 0.7054, 0.4871, 0.0013], ["Se", 0.7044, 0.486, 0.1348], ["Mo", 0.0392, 0.3215, 0.0676], ["Se", 0.7056, 0.9888, 0.9998], ["Se", 0.7046, 0.9872, 0.1338], ["Mg", 0.9817, 0.8442, 0.3342], ["O", 0.2099, 0.0745, 0.7945], ["Mg", 0.5505, 0.8992, 0.7063], ["O", 0.0025, 0.54, 0.7519], ["O", 0.7111, 0.072, 0.4243], ["Ho", 0.581, 0.2499, 0.2731], ["O", 0.3346, 0.8087, 0.704], ["O", 0.4931, 0.6324, 0.5236], ["Ho", 0.459, 0.8188, 0.8234], ["Ho", 0.4729, 0.9956, 0.4279], ["Mg", 0.2876, 0.1145, 0.5424], ["Ho", 0.7709, 0.9328, 0.3899], ["Ho", 0.4128, 0.493, 0.592], ["O", 0.3724, 0.8174, 0.5707], ["Mg", 0.8281, 0.2416, 0.3664], ["O", 0.1033, 0.612, 0.4808], ["O", 0.0457, 0.9812, 0.2681], ["Mg", 0.8989, 0.0242, 0.7394], ["Ho", 0.7003, 0.7562, 0.6483], ["O", 0.6154, 0.5079, 0.5998], ["Ho", 0.8677, 0.5413, 0.3336], ["O", 0.1019, 0.8327, 0.7331], ["O", 0.2399, 0.3344, 0.7811], ["O", 0.8124, 0.0864, 0.3183], ["Mg", 0.0785, 0.4531, 0.4311], ["Ho", 0.1017, 0.4583, 0.3038], ["O", 0.55, 0.0361, 0.7658], ["O", 0.8183, 0.6949, 0.3056], ["O", 0.1193, 0.0734, 0.4934], ["O", 0.5108, 0.5101, 0.7996], ["O", 0.9413, 0.1397, 0.8083], ["Mg", 0.2416, 0.7987, 0.3124], ["O", 0.7665, 0.8908, 0.5779], ["O", 0.1727, 0.4762, 0.6882], ["O", 0.6944, 0.3296, 0.8122], ["Mg", 0.5869, 0.6089, 0.4615], ["O", 0.2136, 0.3288, 0.8857], ["O", 0.3568, 0.3126, 0.5394], ["Mg", 0.025, 0.4526, 0.5535], ["O", 0.4976, 0.5005, 0.2378], ["Ho", 0.1771, 0.7873, 0.5406], ["Mg", 0.1163, 0.9145, 0.6595], ["Ho", 0.3824, 0.5404, 0.7283], ["Mg", 0.2955, 0.6898, 0.638], ["O", 0.7134, 0.8051, 0.4579], ["O", 0.9502, 0.73, 0.5303], ["Ho", 0.2815, 0.3252, 0.2536], ["Mg", 0.5685, 0.3793, 0.7836], ["O", 0.2667, 0.076, 0.6869], ["O", 0.3608, 0.2319, 0.4147], ["O", 0.6444, 0.4275, 0.3247], ["O", 0.9906, 0.3195, 0.4904], ["O", 0.6081, 0.0578, 0.6547], ["Mg", 0.8556, 0.212, 0.255], ["Mg", 0.6656, 0.6983, 0.7816], ["O", 0.7502, 0.9396, 0.6878], ["Mg", 0.1921, 0.6843, 0.7597], ["O", 0.4354, 0.6621, 0.8825], ["O", 0.0133, 0.9911, 0.8804], ["O", 0.5029, 0.5429, 0.3895], ["Ho", 0.6068, 0.6065, 0.3119], ["O", 0.9456, 0.3053, 0.6106], ["O", 0.384, 0.2045, 0.2479], ["Ho", 0.58, 0.9783, 0.3021], ["O", 0.5382, 0.7579, 0.7594], ["Ho", 0.5844, 0.3527, 0.5394], ["O", 0.4679, 0.6645, 0.6493], ["O", 0.4388, 0.7971, 0.457], ["O", 0.3321, 0.3522, 0.6643], ["O", 0.2572, 0.9181, 0.4591], ["O", 0.5464, 0.294, 0.7087], ["Mg", 0.6452, 0.1912, 0.7103], ["O", 0.0603, 0.2778, 0.2538], ["Ho", 0.7715, 0.2263, 0.491], ["O", 0.214, 0.2011, 0.3246], ["O", 0.8731, 0.3654, 0.2978], ["Mg", 0.1507, 0.7458, 0.4161], ["Mg", 0.0159, 0.1332, 0.3185], ["Mg", 0.2422, 0.0528, 0.2883], ["O", 0.8253, 0.3932, 0.4103], ["Mg", 0.2189, 0.195, 0.7283], ["O", 0.2616, 0.8388, 0.8159], ["Ho", 0.8065, 0.0882, 0.6205], ["Ho", 0.6075, 0.8509, 0.5185], ["Ho", 0.069, 0.8649, 0.8205], ["O", 0.3696, 0.9407, 0.2615], ["O", 0.8594, 0.862, 0.7855], ["O", 0.6629, 0.1323, 0.2387], ["O", 0.0456, 0.1796, 0.7052], ["Ho", 0.1403, 0.2693, 0.5206], ["O", 0.0472, 0.3198, 0.3705], ["Ho", 0.3979, 0.6795, 0.3829], ["O", 0.83, 0.517, 0.6633], ["O", 0.1678, 0.9482, 0.5824], ["Ho", 0.0629, 0.3517, 0.7672], ["O", 0.1793, 0.6258, 0.3659], ["O", 0.9633, 0.6934, 0.3964], ["Mg", 0.897, 0.6249, 0.5982], ["O", 0.685, 0.6191, 0.7146], ["O", 0.3114, 0.4876, 0.3108], ["Ho", 0.7463, 0.1662, 0.8128], ["O", 0.6544, 0.4853, 0.4668], ["Mg", 0.3455, 0.485, 0.8406], ["Ho", 0.1776, 0.0388, 0.4153], ["O", 0.6708, 0.0617, 0.5474], ["Mg", 0.4039, 0.2241, 0.6506], ["O", 0.1803, 0.9132, 0.3461], ["O", 0.9453, 0.3653, 0.8453], ["O", 0.2667, 0.4943, 0.4426], ["Mg", 0.502, 0.0189, 0.5907], ["Mg", 0.1382, 0.1755, 0.835], ["Ho", 0.971, 0.9279, 0.556], ["O", 0.2731, 0.5823, 0.7926], ["O", 0.9782, 0.9898, 0.3768], ["Ho", 0.2924, 0.3677, 0.3852], ["O", 0.8376, 0.258, 0.7301], ["Mg", 0.121, 0.2982, 0.6433], ["Ho", 0.9642, 0.443, 0.6722], ["O", 0.5702, 0.1492, 0.3483], ["O", 0.8121, 0.4189, 0.5364], ["O", 0.9006, 0.6584, 0.8164], ["O", 0.0756, 0.6462, 0.2755], ["O", 0.0785, 0.6195, 0.6037], ["Ho", 0.8755, 0.5725, 0.4704], ["O", 0.6012, 0.7975, 0.3338], ["Mg", 0.3162, 0.6175, 0.5047], ["Ho", 0.5775, 0.3254, 0.4051], ["Ho", 0.8997, 0.6715, 0.7281], ["O", 0.2167, 0.4699, 0.5633], ["O", 0.5667, 0.1976, 0.4722], ["O", 0.919, 0.7949, 0.6406], ["O", 0.6697, 0.9647, 0.8532], ["Mg", 0.6457, 0.4639, 0.6711], ["Mg", 0.8807, 0.4821, 0.8172], ["O", 0.0388, 0.1388, 0.5869], ["Mg", 0.8412, 0.9659, 0.846], ["Ho", 0.3315, 0.9851, 0.7486], ["O", 0.4092, 0.8672, 0.3562], ["O", 0.4576, 0.1643, 0.5846], ["H", 0.3721, 0.9523, 0.2233], ["H", 0.9942, 0.9358, 0.2368], ["H", 0.551, 0.4843, 0.2123], ["H", 0.0511, 0.6558, 0.2395], ["H", 0.5119, 0.6854, 0.905], ["H", 0.0012, 0.363, 0.8735], ["H", 0.2033, 0.3293, 0.9236], ["H", 0.0333, 0.0006, 0.918]]}, "definitions": "The barrier for holes is the channel's valence edge less the insulator's, and that for electrons is the insulator's conduction edge less the channel's. By our own rule, the glass's valence edge passes over one filled level for every 20 anions, which in oxides usually puts it 0.2 to 0.7 eV under the highest, and with nitrogen can put it further. Its conduction edge passes over up to as many empty levels that are spread over fewer than ten atoms.", "run_times": ["r²SCAN and HSE06 on the channel in our DFT code, 2 runs (3 to 12 atoms): 10 to 58 s each on 16 vCPUs (AMD EPYC).", "melt, quench and vibrations of the glass with PET-MAD, 6 runs (108 atoms): 974 to 2,386 s each on 4 vCPUs (AMD EPYC, Intel Xeon).", "r²SCAN relaxation of the glass in our DFT code, 6 runs (108 atoms): 104 to 237 s each on 16 vCPUs (AMD EPYC).", "levels of the glass in our DFT code, once with HSE06 and twice with dielectric-dependent PBE0, 6 runs (108 atoms): 249 to 486 s each on 16 vCPUs (AMD EPYC, Intel Xeon).", "melt and quench of the film with PET-MAD, 16 runs (147 atoms): 894 to 2,949 s each on 4 vCPUs (AMD EPYC, Intel Xeon).", "relaxation of the sheet on the film with PET-MAD and D3, 16 runs (183 atoms): 288 to 731 s each on 4 vCPUs (AMD EPYC, Intel Xeon).", "r²SCAN+rVV10 relaxation of the stack in our DFT code, 16 runs (183 atoms): 102 to 398 s each on 16 vCPUs (AMD EPYC, Intel Xeon)."]}